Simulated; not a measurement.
{"material": "amorphous SiO₂/largely crystalline HfO₂ with an oxide layer of 50% Lu and 50% V", "family": "dipole layers between amorphous silica and largely crystalline hafnia", "design": {"dopant": "V", "codopant": "Lu", "share": 50}, "added_cations_1e14_per_cm2": {"Lu": 3.63, "V": 3.63}, "method": "Learned potentials made this structure. NEP89 quenched the two films, and PET-MAD relaxed them, and then, with every mass set to 25 u, melted the middle of the stack at 5000 K, held it at 3200 K for 4.5 ps, cooled it to 1400 K in 9 ps and then to 100 K, and relaxed it. r²SCAN at 500 eV (PAW, Γ point, dipole correction) then relaxed it for up to 12 steps, towards 0.12 eV/Å. Atoms tagged 0 stayed where the potentials put them, and those tagged 2 moved as one body. The undoped stacks' and crystalline oxides' values were calculated beforehand in the DFT code, with the same PAW files. A threshold shift is the vacuum step of a blank, which is the same stack with a layer of HfO₂, less this stack's.", "check_against_measurements": "This method missed its check: for six elements, differences between mean shifts were 0.32 V off, where 0.25 was allowed and predicting no change gives 0.44. That supports a large change's direction, and not its size. The other quantities are unchecked. No measured shift was compared for Lu. No measured shift was compared for V.", "limits": "There is no silicon channel, gate metal or fixed charge, and the layer was put at the interface by hand. The potentials have no explicit long-range electrostatics. PET-MAD's energies favour large dipoles more than r²SCAN's do, so it probably exaggerates differences between layers. The slab's free faces can set its gap. The melt's height is fixed by an assumed volume for each oxide, which the added thickness mostly repeats.", "note": "This is one small glass. Its step scatters from glass to glass by 0.6 to 1.2 V, depending on the layer, so only the mean of many is a prediction. A state's shares are as the DFT code divides it among the atoms, and another division would give other shares.", "zero_of_the_shifts": "The blank only adds HfO₂ to HfO₂, which should shift nothing, yet its vacuum step lies 0.26 ± 0.05 V from that of the stack with no layer, for an unknown cause. So the zero of these shifts is unsure by about that much, and those from the blank were mostly more negative than the measured ones. This layer's mean shift is negative from the blank and positive from the stack with no layer, so the calculation doesn't show which way it moves a threshold.", "threshold_shift_of_all_cells_V": {"mean": -0.132, "standard_error": 0.076, "cells": 128, "mean_from_the_stack_with_no_layer": 0.132}, "r2SCAN": {"vacuum_step_hafnia_less_silica_eV": -1.178, "slab_gap_eV": 3.275, "highest_filled_state_shares": {"O": 0.94, "Si": 0.0, "Hf": 0.04, "Lu": 0.02, "V": 0.0}, "lowest_empty_state_shares": {"O": 0.27, "Si": 0.0, "Hf": 0.04, "Lu": 0.01, "V": 0.68}, "threshold_shift_V": -0.323, "largest_force_left_eV_per_angstrom": 0.074, "dopants": {"Lu": {"effective_coordination_number": 5.29, "oxygen_bond_angstrom": 2.225, "share_of_its_oxygens_on_Si": 0.55, "share_of_its_oxygens_on_Hf": 0.14}, "V": {"effective_coordination_number": 3.8, "oxygen_bond_angstrom": 1.709, "share_of_its_oxygens_on_Si": 0.12, "share_of_its_oxygens_on_Hf": 0.44}}, "Si_O_Si_bridges": 44, "oxygens_on_one_Si": 8, "O_O_bonds": 0}, "structure_from_the_learned_potentials": {"cell_angstrom": [10.5, 10.5, 30.0], "elements": "O Si O O O O Si O O O Si O O O Si O O Si O Si O Si O O O Si O Si Si O Si Si O O O O Si O O O O O Si O O O O O Si Si Si Si O O O O O O O O Si O O Si Si Si O O Si O Si O O Hf O Hf Hf Hf Hf O Hf O Hf Hf O O Hf O Hf O Hf O Hf O O Hf O O O Hf O Hf O O O O O O O O O O Hf O O O O O O O O O O O Hf Hf Hf O Hf O O Hf O O O O Hf O Hf O Hf O O O Lu O V O O V O Lu O O O O V O Lu O Lu O O O O O O V", "tags": "010100001001101001000101011101000010001111011110110101011011111010010011112211221221121212112222111112212221122121222111122212211112121112222121111111111111111111111111", "positions_angstrom": [[2.121, 7.28, 5.411], [6.276, 8.393, 10.108], [10.264, 1.556, 8.146], [2.639, 0.654, 14.915], [2.691, 8.242, 7.9], [8.355, 8.876, 6.965], [4.831, 10.38, 6.295], [0.05, 10.174, 6.185], [5.5, 4.618, 15.305], [6.27, 8.581, 8.533], [0.687, 0.964, 6.922], [0.365, 8.989, 12.173], [1.476, 2.541, 10.075], [10.127, 7.461, 5.782], [9.609, 9.587, 13.168], [0.096, 8.623, 8.198], [5.405, 4.219, 6.561], [5.432, 5.615, 10.346], [1.073, 3.748, 7.751], [0.381, 2.865, 8.905], [3.674, 9.359, 5.716], [8.986, 2.672, 10.968], [3.021, 3.514, 5.888], [6.449, 6.866, 10.597], [0.8, 4.905, 5.427], [2.384, 2.081, 14.343], [5.326, 3.204, 13.032], [4.548, 4.118, 14.124], [0.868, 6.426, 5.995], [3.596, 5.26, 13.519], [1.425, 3.586, 6.175], [3.498, 0.993, 8.517], [4.831, 1.484, 5.82], [4.603, 10.494, 7.887], [4.866, 8.94, 10.635], [6.742, 6.724, 6.804], [9.913, 8.779, 6.736], [4.023, 2.496, 8.119], [3.583, 0.731, 10.112], [10.3, 2.568, 12.018], [7.529, 9.251, 10.695], [7.95, 3.193, 12.129], [6.857, 8.356, 7.047], [3.974, 5.867, 11.015], [9.945, 6.482, 11.786], [9.599, 3.512, 9.724], [6.009, 4.124, 10.654], [1.055, 6.288, 7.613], [2.855, 5.689, 12.16], [6.487, 3.961, 12.183], [1.317, 7.613, 8.503], [0.664, 7.455, 11.579], [0.813, 2.128, 5.772], [6.62, 5.425, 12.75], [2.126, 0.716, 7.665], [5.909, 0.631, 11.528], [1.763, 4.552, 11.725], [6.137, 9.443, 6.051], [8.536, 0.237, 12.556], [1.324, 7.421, 10.09], [4.423, 10.381, 11.251], [2.323, 2.221, 12.702], [2.007, 7.047, 12.491], [5.452, 5.758, 7.174], [7.472, 0.247, 11.299], [3.242, 7.932, 6.383], [4.287, 6.706, 6.567], [3.528, 10.073, 12.512], [4.372, 2.923, 6.576], [5.309, 5.519, 8.781], [1.388, 2.983, 11.64], [2.558, 10.276, 19.102], [7.152, 1.44, 14.639], [4.336, 6.017, 19.199], [2.558, 3.424, 22.568], [4.309, 4.838, 23.054], [0.605, 5.69, 18.851], [9.717, 3.256, 20.517], [4.308, 10.086, 23.067], [6.063, 5.95, 22.774], [6.073, 8.402, 20.479], [9.557, 3.421, 22.572], [0.808, 4.836, 23.054], [2.626, 8.64, 20.403], [7.765, 0.375, 17.07], [2.558, 0.698, 22.771], [9.622, 8.276, 20.43], [4.307, 8.712, 24.539], [7.784, 5.781, 19.2], [7.805, 3.463, 24.527], [4.437, 0.722, 19.222], [4.244, 7.346, 20.735], [9.559, 2.17, 24.156], [2.558, 8.672, 22.584], [4.305, 3.466, 24.525], [0.81, 10.084, 23.067], [9.324, 2.516, 16.267], [7.808, 9.76, 20.896], [0.761, 4.59, 20.896], [7.788, 0.244, 19.054], [5.726, 4.449, 18.837], [7.81, 4.836, 23.057], [0.808, 6.27, 24.585], [3.437, 2.506, 18.609], [4.309, 1.027, 24.584], [6.056, 3.426, 22.57], [6.056, 8.674, 22.584], [9.23, 1.59, 19.552], [7.738, 4.302, 20.838], [0.809, 1.026, 24.586], [0.811, 3.465, 24.525], [8.526, 4.508, 14.567], [2.559, 7.417, 24.163], [4.335, 4.65, 20.936], [7.814, 6.27, 24.587], [9.558, 0.693, 22.776], [6.061, 0.699, 22.773], [1.028, 7.336, 20.171], [7.208, 6.66, 15.078], [7.783, 5.433, 17.207], [9.428, 6.926, 18.883], [9.56, 5.948, 22.769], [9.557, 8.67, 22.582], [4.309, 6.271, 24.583], [5.877, 3.285, 20.516], [7.807, 10.084, 23.069], [6.059, 2.174, 24.154], [0.872, 4.088, 17.358], [2.656, 3.358, 20.373], [0.783, 9.77, 20.946], [9.47, 4.449, 19.001], [2.56, 2.175, 24.153], [4.356, 9.869, 20.918], [2.557, 5.95, 22.769], [7.837, 7.21, 20.768], [10.468, 0.06, 14.126], [0.61, 0.502, 19.234], [7.809, 1.025, 24.589], [9.56, 7.416, 24.163], [0.809, 8.712, 24.539], [6.06, 7.419, 24.165], [2.543, 5.027, 19.191], [7.804, 8.71, 24.541], [5.961, 9.739, 18.952], [9.168, 2.034, 14.141], [4.255, 2.035, 20.842], [2.829, 7.138, 16.87], [3.542, 3.104, 14.96], [3.868, 5.741, 17.048], [6.681, 1.439, 16.275], [5.06, 1.19, 16.942], [2.164, 9.451, 13.912], [1.23, 6.688, 17.127], [8.78, 8.363, 13.679], [2.881, 8.089, 15.466], [0.929, 1.308, 17.414], [7.295, 5.137, 15.634], [8.246, 1.364, 10.371], [4.641, 3.44, 17.103], [6.122, 6.994, 18.959], [8.419, 6.375, 13.235], [1.031, 2.12, 20.366], [3.262, 7.796, 18.451], [6.408, 1.719, 19.438], [6.788, 3.056, 16.727], [9.608, 9.626, 18.918], [0.93, 2.708, 14.803], [0.432, 2.696, 16.568]]}, "structure_after_r2SCAN": {"cell_angstrom": [10.5, 10.5, 30.0], "elements": "O Si O O O O Si O O O Si O O O Si O O Si O Si O Si O O O Si O Si Si O Si Si O O O O Si O O O O O Si O O O O O Si Si Si Si O O O O O O O O Si O O Si Si Si O O Si O Si O O Hf O Hf Hf Hf Hf O Hf O Hf Hf O O Hf O Hf O Hf O Hf O O Hf O O O Hf O Hf O O O O O O O O O O Hf O O O O O O O O O O O Hf Hf Hf O Hf O O Hf O O O O Hf O Hf O Hf O O O Lu O V O O V O Lu O O O O V O Lu O Lu O O O O O O V", "tags": "010100001001101001000101011101000010001111011110110101011011111010010011112211221221121212112222111112212221122121222111122212211112121112222121111111111111111111111111", "positions_angstrom": [[2.121, 7.28, 5.411], [6.296, 8.423, 10.114], [10.264, 1.556, 8.146], [2.756, 0.674, 14.976], [2.691, 8.242, 7.9], [8.355, 8.876, 6.965], [4.831, 10.38, 6.295], [0.05, 10.174, 6.185], [5.59, 4.644, 15.461], [6.27, 8.581, 8.533], [0.687, 0.964, 6.922], [0.41, 8.986, 12.202], [1.482, 2.562, 10.094], [10.127, 7.461, 5.782], [9.692, 9.589, 13.238], [0.096, 8.623, 8.198], [5.405, 4.219, 6.561], [5.47, 5.644, 10.345], [1.073, 3.748, 7.751], [0.381, 2.865, 8.905], [3.674, 9.359, 5.716], [9.038, 2.704, 11.043], [3.021, 3.514, 5.888], [6.47, 6.896, 10.58], [0.8, 4.905, 5.427], [2.47, 2.107, 14.417], [5.474, 3.328, 13.149], [4.644, 4.171, 14.256], [0.868, 6.426, 5.995], [3.698, 5.3, 13.597], [1.425, 3.586, 6.175], [3.498, 0.993, 8.517], [4.831, 1.484, 5.82], [4.603, 10.494, 7.887], [4.886, 8.97, 10.638], [6.742, 6.724, 6.804], [9.913, 8.779, 6.736], [4.023, 2.496, 8.119], [3.608, 0.746, 10.118], [10.363, 2.594, 12.076], [7.548, 9.286, 10.693], [8.039, 3.26, 12.214], [6.857, 8.356, 7.047], [4.031, 5.865, 11.056], [10.046, 6.448, 11.909], [9.612, 3.506, 9.752], [6.107, 4.207, 10.741], [1.055, 6.288, 7.613], [2.94, 5.689, 12.225], [6.609, 4.086, 12.269], [1.317, 7.613, 8.503], [0.73, 7.452, 11.623], [0.813, 2.128, 5.772], [6.82, 5.542, 12.828], [2.126, 0.716, 7.665], [5.927, 0.627, 11.604], [1.85, 4.548, 11.79], [6.137, 9.443, 6.051], [8.55, 0.168, 12.645], [1.31, 7.424, 10.097], [4.438, 10.396, 11.275], [2.366, 2.237, 12.775], [2.094, 7.06, 12.51], [5.452, 5.758, 7.174], [7.495, 0.246, 11.38], [3.242, 7.932, 6.383], [4.287, 6.706, 6.567], [3.521, 10.076, 12.522], [4.372, 2.923, 6.576], [5.309, 5.519, 8.781], [1.448, 2.986, 11.676], [2.627, 10.259, 19.376], [7.286, 1.402, 14.817], [4.394, 5.992, 19.411], [2.625, 3.37, 22.824], [4.375, 4.784, 23.31], [0.674, 5.645, 19.092], [9.791, 3.222, 20.771], [4.375, 10.032, 23.324], [6.129, 5.896, 23.03], [6.134, 8.362, 20.732], [9.624, 3.366, 22.828], [0.875, 4.782, 23.31], [2.682, 8.605, 20.65], [7.856, 0.37, 17.32], [2.625, 0.644, 23.028], [9.688, 8.247, 20.676], [4.374, 8.658, 24.795], [7.861, 5.752, 19.439], [7.871, 3.409, 24.783], [4.504, 0.687, 19.513], [4.293, 7.316, 20.955], [9.626, 2.116, 24.412], [2.624, 8.618, 22.84], [4.372, 3.412, 24.781], [0.876, 10.03, 23.324], [9.42, 2.425, 16.401], [7.865, 9.726, 21.147], [0.839, 4.55, 21.148], [7.848, 0.214, 19.302], [5.773, 4.407, 19.053], [7.877, 4.782, 23.314], [0.875, 6.216, 24.841], [3.566, 2.477, 18.849], [4.376, 0.973, 24.84], [6.122, 3.372, 22.826], [6.123, 8.62, 22.84], [9.292, 1.543, 19.841], [7.8, 4.268, 21.083], [0.876, 0.972, 24.842], [0.878, 3.411, 24.781], [8.626, 4.416, 14.761], [2.625, 7.363, 24.419], [4.408, 4.628, 21.177], [7.881, 6.216, 24.844], [9.625, 0.639, 23.032], [6.127, 0.644, 23.03], [1.093, 7.301, 20.42], [7.365, 6.606, 15.295], [7.872, 5.376, 17.437], [9.502, 6.889, 19.13], [9.626, 5.894, 23.026], [9.623, 8.616, 22.839], [4.375, 6.217, 24.839], [5.944, 3.266, 20.752], [7.874, 10.03, 23.326], [6.126, 2.12, 24.411], [0.907, 4.003, 17.581], [2.734, 3.329, 20.612], [0.838, 9.738, 21.191], [9.546, 4.406, 19.252], [2.626, 2.121, 24.41], [4.426, 9.833, 21.177], [2.624, 5.896, 23.025], [7.905, 7.172, 21.011], [10.566, 0.1, 14.146], [0.668, 0.472, 19.472], [7.876, 0.971, 24.845], [9.627, 7.362, 24.419], [0.875, 8.658, 24.795], [6.127, 7.365, 24.421], [2.61, 4.986, 19.42], [7.87, 8.656, 24.797], [6.022, 9.706, 19.204], [9.256, 2.071, 14.262], [4.322, 2.006, 21.111], [2.87, 7.122, 17.082], [3.628, 3.131, 15.034], [3.93, 5.733, 17.25], [6.816, 1.425, 16.459], [5.181, 1.196, 17.044], [2.225, 9.462, 14.014], [1.287, 6.627, 17.36], [8.977, 8.343, 13.864], [2.874, 8.084, 15.68], [0.991, 1.235, 17.628], [7.407, 5.08, 15.853], [8.282, 1.386, 10.495], [4.754, 3.407, 17.295], [6.189, 6.954, 19.215], [8.626, 6.327, 13.48], [1.107, 2.105, 20.564], [3.296, 7.78, 18.67], [6.47, 1.69, 19.687], [6.886, 3.061, 16.9], [9.662, 9.592, 19.166], [1.034, 2.704, 14.969], [0.523, 2.618, 16.746]]}, "run_times": ["melt and quench of 2 cells with the learned potential PET-MAD, 64 runs (168 atoms): 2,407 to 5,410 s each on 4 vCPUs (AMD EPYC, Intel Xeon).", "r²SCAN relaxation, 128 runs (168 atoms): 108 to 1,601 s each on 16 vCPUs (AMD EPYC, Intel Xeon).", "HSE06 single point, 4 runs (168 atoms): 664 to 1,218 s each on 16 vCPUs (AMD EPYC, Intel Xeon)."]}